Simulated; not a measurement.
{"formula": "CaZnSi3O8", "space_group": "P-1", "property": "electronic permittivity and Born charges", "method": {"name": "HSE06 perturbation theory, with the ions held, on the structure from r²SCAN", "program": "dft", "known_error": "In our tests of HSE06 on 19 crystals without moments, the electronic permittivity was typically 2% from the measured one, and at worst 35% too low."}, "notes": ["The indices and the reflectance, at normal incidence, hold well below the gap and above the vibrations, and the polarisability is by Clausius and Mossotti's relation. A single permittivity is a mean over directions, and the single index and the reflectance follow from the mean electronic permittivity. The principal indices are listed lowest first, and the birefringence is their spread.", "Tensors have x along a and y in the plane of a and b, and a Born tensor is that of the atom at its site's listed position, with a row for each direction of the field. An element's sites are numbered in the structure's order.", "The structure's stability wasn't tested in HSE06.", "The remaining notes are on the crystal's structure and ground state.", "The gap in r²SCAN is typically 20 to 30% too narrow, by our tests."], "structure": {"cell": {"a": 7.214, "b": 8.117, "c": 7.963, "alpha": 53.88, "beta": 73.66, "gamma": 63.74}, "sites": [["Ca", "2i", 0.1484, 0.2241, 0.0454], ["Zn", "2i", 0.2057, 0.6754, 0.6367], ["Si", "2i", 0.2483, 0.3336, 0.3399], ["Si", "2i", 0.3084, 0.9181, 0.7771], ["Si", "2i", 0.3687, 0.7246, 0.2213], ["O", "2i", 0.0492, 0.4038, 0.2271], ["O", "2i", 0.175, 0.791, 0.8045], ["O", "2i", 0.2315, 0.1714, 0.589], ["O", "2i", 0.2656, 0.8446, 0.3468], ["O", "2i", 0.2738, 0.5418, 0.2985], ["O", "2i", 0.2826, 0.9293, 0.9825], ["O", "2i", 0.3845, 0.3696, 0.7913], ["O", "2i", 0.4448, 0.2026, 0.2489]], "relaxed_in": "r²SCAN", "starting_structure": "a measured one from the Crystallography Open Database"}, "values": {"electronic_permittivity": 2.55, "refractive_index": 1.6, "principal_refractive_indices": [1.585, 1.592, 1.611], "birefringence": 0.025, "reflectance_below_the_gap": 0.053, "electronic_polarisability_Å3_per_formula_unit": 13.7, "electronic_permittivity_tensor": [[2.53, 0, -0.03], [0, 2.53, 0], [-0.03, 0, 2.58]], "born_charges_e": [{"site": "Ca", "mean": 2.43, "tensor": [[2.39, -0.06, -0.25], [-0.06, 2.51, -0.13], [-0.23, -0.09, 2.4]]}, {"site": "Zn", "mean": 2.02, "tensor": [[1.96, -0.03, -0.05], [-0.06, 1.95, 0.18], [-0.11, 0.03, 2.15]]}, {"site": "Si1", "mean": 3.32, "tensor": [[3.44, 0.1, 0.07], [0.14, 3.29, -0.28], [-0.03, -0.12, 3.23]]}, {"site": "Si2", "mean": 3.26, "tensor": [[3.27, 0.11, 0], [0.02, 3.07, -0.1], [0.08, -0.01, 3.44]]}, {"site": "Si3", "mean": 3.12, "tensor": [[3.04, -0.06, -0.07], [0.08, 3.23, 0.11], [0.07, 0.17, 3.1]]}, {"site": "O1", "mean": -1.81, "tensor": [[-2.41, 0.03, -0.21], [0.09, -1.45, 0.05], [-0.21, 0.04, -1.59]]}, {"site": "O2", "mean": -1.76, "tensor": [[-2.16, -0.44, 0.12], [-0.39, -1.7, -0.21], [0.11, -0.2, -1.41]]}, {"site": "O3", "mean": -1.73, "tensor": [[-1.15, -0.01, 0.06], [-0.01, -1.44, 0.66], [0.03, 0.62, -2.61]]}, {"site": "O4", "mean": -1.71, "tensor": [[-1.13, 0.06, 0.08], [0.07, -1.9, -0.23], [0.11, -0.3, -2.11]]}, {"site": "O5", "mean": -1.8, "tensor": [[-1.96, -0.93, 0.25], [-0.96, -2.22, 0.31], [0.29, 0.34, -1.22]]}, {"site": "O6", "mean": -1.83, "tensor": [[-1.2, -0.08, -0.34], [-0.09, -1.7, -0.23], [-0.43, -0.32, -2.57]]}, {"site": "O7", "mean": -1.75, "tensor": [[-2.03, 0.54, 0.17], [0.44, -1.68, 0.16], [0.12, 0.19, -1.53]]}, {"site": "O8", "mean": -1.77, "tensor": [[-2.05, 0.77, 0.18], [0.74, -1.97, -0.29], [0.21, -0.35, -1.29]]}]}, "ground_state": {"method": "r²SCAN", "program": "dft", "energy_above_hull_meV_per_atom": 4, "magnetic_order": "none"}, "notes_on_the_results": {"notes": ["The remaining notes are on the crystal's structure and ground state.", "The crystal's relaxation began in space group P-1 with 52 atoms in the primitive cell, and ended within 0.03 Å of a smaller cell in that group."]}, "run_times": {"this_property": ["HSE06 single point (26 atoms, 8 k-points): 23 s on 16 vCPUs (Intel Xeon).", "HSE06 DFPT permittivity and Born charges with their ground state (26 atoms, 8 k-points, further k-points of its own for the field's response): 3.1 min on 16 vCPUs (Intel Xeon).", "Together these used 55 vCPU-minutes."]}}